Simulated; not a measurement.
{"formula": "Ba2CoWO6", "space_group": "Fm-3m", "property": "relaxed structure and ground state", "method": {"name": "r²SCAN0", "program": "dft", "in_general": "The crystal is relaxed with density functional theory in a plane-wave PAW code, using r²SCAN0, a hybrid of r²SCAN with a quarter of exact exchange, with spin. DFT starts from a learned potential's guess (PET-MAD or PET-OMat) where that lies near the starting structure, and from the starting structure too where the guess goes far. A few collinear magnetic orders are tried wherever a moment survives, and the relaxation keeps the starting symmetry unless such an order lowers it. All this is at 0 K, for perfectly ordered crystals, without zero-point energy, spin–orbit coupling, a Hubbard U or long-range dispersion forces. Here r²SCAN relaxes each crystal first and searches its magnetic orders. r²SCAN0 then relaxes it again on a coarser k-mesh, and its energy is corrected to the usual mesh by the change that r²SCAN shows between the two. In HSE06, where we tested it, that leaves an error of about 2 meV per atom in an insulator, and up to 20 in a metal. Where both functionals give a crystal no moments and a gap of over 0.15 eV, and r²SCAN shows that the coarser mesh displaces its structure, that is corrected in the same way.", "caveats": ["The hcp Co that was compared keeps the crystal's symmetry. In our tests in HSE06, a state of its d orbitals with lower symmetry lay up to 0.11 eV per atom below that, though still above fcc Co."]}, "notes": ["The hcp Co that was compared keeps the crystal's symmetry. In our tests in HSE06, a state of its d orbitals with lower symmetry lay up to 0.11 eV per atom below that, though still above fcc Co."], "structure": {"cell": {"a": 8.08}, "sites": [["Ba", "8c", 0.25, 0.25, 0.25], ["Co", "4a", 0, 0, 0], ["W", "4b", 0.5, 0.5, 0.5], ["O", "24e", 0.2634, 0, 0]], "relaxed_in": "r²SCAN0", "starting_structure": "a measured one from the Crystallography Open Database", "before_relaxation": {"space_group": "Fm-3m", "cell": {"a": 8.108}, "sites": [["Ba", "8c", 0.25, 0.25, 0.25], ["Co", "4a", 0, 0, 0], ["W", "4b", 0.5, 0.5, 0.5], ["O", "24e", 0.2625, 0, 0]]}}, "values": {"volume_Å3_per_atom": 13.19, "density_g_per_cm3": 7.72, "formation_energy_eV_per_atom": -2.778, "band_gap_eV": 4.29, "least_direct_gap_eV": 4.7, "magnetic_order": "ferromagnetic", "net_spin_moment_μB_per_formula_unit": 3.0, "largest_atomic_spin_moment_μB": 2.7}, "measured": ["Measured at an unlisted temperature: a = 8.108 Å (Martínez-Lope et al., European Journal of Inorganic Chemistry, page 2463, 2002; COD 4031514). The relaxed volume is 1.0% smaller. In the measured cell, the relaxed fractional coordinates put every atom within 0.01 Å of its measured place."], "notes_on_the_results": {"notes": ["Relaxed Ba₂CoWO₆: space group Fm-3m, 10 atoms in the primitive cell, 13.19 Å³ per atom, 7.72 g/cm³", "Neighbours: Ba has 12 O at 2.86 Å [BaO₁₂ cuboctahedron]. Co has 6 O at 2.13 Å [CoO₆ octahedron]. W has 6 O at 1.91 Å [WO₆ octahedron]. O has 1 W at 1.91 Å, 1 Co at 2.13 Å (W–O–Co 180°) and 4 Ba at 2.86 Å. The shortest Ba–Co distance is 3.50 Å and Ba–W 3.50 Å.", "Formation energy: −2.778 eV per atom, from bcc Ba (space group Im-3m), hcp Co (space group P6_3/mmc, antiferromagnetic in the lowest state that our search found in r²SCAN0, unlike the real metal), bcc W (space group Im-3m) and O₂ molecules.", "Magnetism: ferromagnetic, with a net moment of 3.00 μB per formula unit (μ₀M = 0.265 T). The moments within atomic spheres, whose radii are about 0.4 of each atom's shortest bond and so grow with it, are Co 2.70, O 0.03 μB. r²SCAN searched the magnetic orders from 11 collinear starts, and its best with opposed spins was then relaxed in r²SCAN0, as were parallel spins. In r²SCAN0 it lies 0.2 meV per Co below them, which is too little to rank them. The hybrid's coarser k-mesh shifts r²SCAN's own difference between the two by 273 meV per Co, and may shift the hybrid's by much of that. So that difference isn't given as the energy between orders. In r²SCAN itself, the best order with opposed spins lies 1.2 meV per Co above parallel spins.", "r²SCAN had relaxed the crystal to 13.30 Å³ per atom.", "Band gap (r²SCAN0): 4.29 eV, indirect, from X to Γ. Both edges belong to the minority spin. The least direct gap within one spin is 4.70 eV, at X. On this structure r²SCAN's gap is 0.74 eV, and its least direct gap within one spin is 1.40 eV."]}, "run_times": {"this_calculation": ["r²SCAN single point, 17 runs: from 3 s (10 atoms, 5×5×5 k-mesh, light settings) to 57 s (20 atoms, 32 k-points, spin-polarised) on 4 vCPUs, summing to 5.0 min.", "r²SCAN single point, 5 runs (20 atoms, spin-polarised): from 7 s (54 k-points, light settings) to 1.7 min (150 k-points) on 16 vCPUs, summing to 3.4 min.", "r²SCAN relaxation, 4 runs (spin-polarised): from 25 s (10 atoms, 5×5×5 k-mesh, 7 steps) to 3.6 min (20 atoms, 72 k-points, 6 steps) on 16 vCPUs (AMD EPYC), summing to 5.7 min.", "r²SCAN relaxation, with its SCF unconverged (20 atoms, 72 k-points, spin-polarised): 40 s on 16 vCPUs (AMD EPYC).", "r²SCAN0 single point, 5 runs (spin-polarised): from 29 s (10 atoms, 4×4×4 k-mesh) to 8.5 min (20 atoms, 32 k-points) on 16 vCPUs, summing to 14 min.", "PBEsol+U single point, 4 runs (spin-polarised): from 5 s (10 atoms, 16 k-points) to 22 s (20 atoms, 8 k-points) on 4 vCPUs (AMD EPYC), summing to 46 s.", "PBEsol+U search for the lowest filling of the orbitals, 2 runs (spin-polarised, light settings): 12 s (10 atoms, 16 k-points) and 47 s (20 atoms, 8 k-points) on 4 vCPUs (AMD EPYC).", "r²SCAN0 relaxation, 2 runs (spin-polarised, 6 steps): 4.4 min (10 atoms, 4×4×4 k-mesh) and 16 min (20 atoms, 32 k-points) on 16 vCPUs (AMD EPYC).", "r²SCAN single point with band energies (10 atoms, 7×7×7 k-mesh, bands at 114 k-points, spin-polarised): 18 s on 16 vCPUs (AMD EPYC).", "r²SCAN single point with band energies (10 atoms, 7×7×7 k-mesh, bands at 9 k-points, spin-polarised): 39 s on 4 vCPUs (AMD EPYC).", "Together these used 12 vCPU-hours."]}}